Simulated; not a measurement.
{"formula": "Na6CeO5", "space_group": "I4mm", "property": "relaxed structure and formation energy", "method": {"name": "r²SCAN", "program": "dft", "known_error": "On oxides and halides in our tests, it missed measured formation enthalpies by 0.07 eV per atom and volumes by 1% on average. Its competing phases and elements may have used any of our builds. Put on one zero, their energies agreed within 0.13 meV per atom in nine of ten, but about one magnetic run in fifty ended in another state."}, "notes": ["A learned potential took the relaxation's first steps, and DFT finished it. No distortion of lower symmetry was looked for, except any that an order of spins or orbitals brings, so the crystal may be unstable against one.", "The hull is built from a list of measured and predicted phases of these elements, in the same method. Most of those were relaxed by a learned potential and then loosely by DFT, which in a few left the potential's cell as it was.", "A label such as Na1 counts that element's sites, in the structure's order.", "The formation energy is relative to bcc Na, fcc Ce and O₂ molecules.", "Our list of phases has no other structure of this formula, so none was compared.", "The gap in r²SCAN is typically 20 to 30% too narrow, by our tests."], "structure": {"cell": {"a": 7.877, "c": 5.467}, "sites": [["Na", "4b", 0, 0.5, 0], ["Na", "8c", 0.198, 0.198, 0.0981], ["Ce", "2a", 0, 0, 0.6581], ["O", "2a", 0, 0, 0.253], ["O", "8d", 0.2731, 0, 0.7565]], "relaxed_in": "r²SCAN", "before_relaxation": {"source": "a calculated one, made by putting other elements into a structure from the Materials Project or the Crystallography Open Database and relaxing it with the learned potential PET-OMat", "space_group": "I4mm", "cell": {"a": 7.927, "c": 5.633}, "sites": [["Na", "4b", 0, 0.5, 0], ["Na", "8c", 0.1975, 0.1975, 0.1018], ["Ce", "2a", 0, 0, 0.6592], ["O", "2a", 0, 0, 0.2649], ["O", "8d", 0.2728, 0, 0.7586]]}}, "values": {"formation_energy_eV_per_atom": -2.01, "energy_above_hull_meV_per_atom": 5, "cohesive_energy_eV_per_atom": 4.06, "band_gap_eV": 2.67, "gap_is_direct": true, "least_direct_gap_eV": 2.67, "density_g_per_cm3": 3.51, "volume_Å3_per_atom": 14.14, "magnetic_order": "none", "dimensions_of_bonding": 3, "is_polar": true, "nearest_neighbours_Å": {"Ce–O": 2.22, "Na–O": 2.23}, "neighbours": {"Na1": "4 O (2 at 2.23 and 2 at 2.27 Å) [NaO₄ tetrahedron, angles 104 to 112°]", "Na2": "5 O (1 at 2.36, 2 at 2.50 and 2 at 2.54 Å) [distorted NaO₅ square pyramid]", "Ce": "5 O at 2.22 Å [CeO₅ square pyramid]", "O1": "1 Ce at 2.22 Å and 4 Na at 2.36 Å", "O2": "1 Ce at 2.22 Å and 6 Na at 2.23 to 2.54 Å"}, "shortest_distances_of_other_pairs_Å": {"Na–Na": 2.73, "Na–Ce": 3.26}, "lowest_mixture_of_other_formulas": [{"formula": "Na2O", "space_group": "Fm-3m", "share_of_atoms": 0.5, "formation_energy_eV_per_atom": -1.356, "structure_is_from": "the Materials Project"}, {"formula": "Na2CeO3", "space_group": "C2/c", "share_of_atoms": 0.5, "formation_energy_eV_per_atom": -2.673, "structure_is_from": "the Materials Project"}], "energy_above_that_mixture_meV_per_atom": 5}, "notes_on_the_results": {"notes": ["Through its 4 O, Na1 shares edges with 6 Na, and corners with 8 Na (Na–O–Na 98 to 130°) and 4 Ce. Through its 5 O, Na2 shares edges with 6 Na and 2 Ce, and corners with 11 Na (Na–O–Na 98 to 149°) and 1 Ce. Through its 5 O, Ce shares edges with 8 Na, and corners with 12 Na.", "No moments survive from a start with parallel spins.", "The band gap is direct, at the zone-boundary point k = (0.5, 0, 0.5). The conduction bands are as low at the zone-boundary point k = (0.5, 0.5, 0.5), to within 0.01 eV. Here k is in the reciprocal axes of the conventional cell."]}, "run_times": {"relaxation_and_ground_state": ["r²SCAN single point, 2 runs (12 atoms): 7 s (48 k-points, spin-polarised) and 14 s (256 k-points) on 4 vCPUs.", "r²SCAN relaxation (12 atoms, 48 k-points, 5 steps): 16 s on 4 vCPUs (Intel Xeon).", "r²SCAN single point with band energies, 2 runs (12 atoms, 48 k-points): 11 s (bands at 32 k-points) and 29 s (bands at 53 k-points) on 4 vCPUs (Intel Xeon).", "Together these used 5.1 vCPU-minutes."]}}